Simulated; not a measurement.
{"formula": "C17H15NO3", "space_group": "P-1", "property": "band gap", "method": {"name": "HSE06, without phonons or spin–orbit coupling, but for the values that name the coupling", "program": "dft", "known_error": ""}, "notes": ["HSE06's band edges were sought on its k-mesh, at points where the ground state's bands lie at or near their edges, and where its own levels pointed to a narrower gap. So a place that symmetry doesn't fix is usually taken from those bands, and is only rough.", "Coordinates of k are in the reciprocal axes of the conventional cell."], "structure": {"cell": {"a": 7.779, "b": 8.216, "c": 12.362, "alpha": 106.58, "beta": 89.87, "gamma": 118.26}, "sites": [["C", "2i", 0.0014, 0.0507, 0.3455], ["C", "2i", 0.0685, 0.3388, 0.5501], ["C", "2i", 0.1067, 0.7486, 0.5244], ["C", "2i", 0.1399, 0.8908, 0.6287], ["C", "2i", 0.175, 0.1376, 0.4208], ["C", "2i", 0.169, 0.4365, 0.2333], ["C", "2i", 0.1745, 0.2837, 0.148], ["C", "2i", 0.2129, 0.2851, 0.5234], ["C", "2i", 0.1958, 0.6014, 0.2116], ["C", "2i", 0.2073, 0.2974, 0.041], ["C", "2i", 0.2288, 0.6159, 0.1024], ["C", "2i", 0.2361, 0.4646, 0.0151], ["C", "2i", 0.2742, 0.4864, 0.9071], ["C", "2i", 0.2872, 0.7968, 0.9746], ["C", "2i", 0.2981, 0.6517, 0.8878], ["C", "2i", 0.314, 0.9732, 0.7163], ["C", "2i", 0.4035, 0.3816, 0.6026], ["H", "2i", -0.0233, 0.9403, 0.2648], ["H", "2i", 0.0957, 0.4529, 0.6297], ["H", "2i", 0.1433, 0.4231, 0.3174], ["H", "2i", 0.1555, 0.1558, 0.1667], ["H", "2i", 0.191, 0.7195, 0.276], ["H", "2i", 0.2165, 0.7038, 0.5038], ["H", "2i", 0.2138, 0.1826, 0.9742], ["H", "2i", 0.2848, 0.0928, 0.3998], ["H", "2i", 0.2856, 0.3724, 0.8425], ["H", "2i", 0.3052, 0.9301, 0.9644], ["H", "2i", 0.3282, 0.6759, 0.8066], ["H", "2i", 0.3858, 0.3188, 0.6717], ["H", "2i", 0.459, 0.5381, 0.6421], ["H", "2i", 0.4418, 0.0224, 0.25], ["H", "2i", 0.5164, 0.362, 0.5575], ["O", "2i", 0.2581, 0.9249, 0.1597], ["O", "2i", 0.3382, 0.0883, 0.8109], ["O", "2i", 0.4402, 0.9089, 0.685], ["N", "2i", 0.2575, 0.7811, 0.0785]], "relaxed_in": "r²SCAN+rVV10", "starting_structure": "a measured one from the Crystallography Open Database"}, "values": {"band_gap_eV": 3.14, "gap_type": "indirect", "valence_top_at": "zone-boundary point k = (0.5, 0, 0)", "conduction_bottom_at": "zone-boundary point k = (0, 0.5, −0.5)", "least_direct_gap_eV": 3.29, "least_direct_gap_at": "near k = (−0.63, 0.25, 0.28)", "band_gap_with_spin_orbit_eV": 3.14}, "ground_state": {"method": "r²SCAN+rVV10", "program": "dft", "energy_above_hull_meV_per_atom": 209, "band_gap_eV": 2.44, "magnetic_order": "none"}, "notes_on_the_results": {"notes": ["Spin–orbit coupling doesn't change the gap in r²SCAN on this structure, and so is taken not to change HSE06's.", "The remaining notes are on the crystal's structure and ground state.", "Its volume ends 8% smaller than in the measured structure from which it began. The calculation leaves out thermal and zero-point expansion."]}, "run_times": {"this_property": ["HSE06 single point with band energies (72 atoms, 18 k-points, bands at 7 k-points): 34 s on 32 vCPUs (AMD EPYC).", "r²SCAN single point, 2 runs (72 atoms): 11 s (18 k-points) and 25 s (75 k-points) on 16 vCPUs (AMD EPYC).", "r²SCAN single point with band energies, 2 runs (72 atoms, 18 k-points): 28 s (bands at 60 k-points) and 33 s (bands at 96 k-points) on 16 vCPUs.", "r²SCAN+SOC single point with band energies (72 atoms, 18 k-points, with a search for the band edges over many further k-points): 29 s on 16 vCPUs (Intel Xeon).", "Together these used 52 vCPU-minutes.", "Of these, the runs added for a study of the band edges with spin–orbit coupling (methods run: r²SCAN, r²SCAN+SOC) used 34 vCPU-minutes.", "A calculation may also rest on runs that weren't added for it."]}}